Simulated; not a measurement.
{"formula": "Ca2GeSe4", "space_group": "Ama2", "property": "band gap", "method": {"name": "HSE06, without phonons or spin–orbit coupling, but for the values that name the coupling", "program": "dft", "known_error": "In our tests on 150 semiconductors to which it gave 1 to 4 eV, HSE06 missed the measured gap by 0.3 eV on average, and was up to about 1 eV too narrow in ionic ones."}, "notes": ["Coordinates of k are in the reciprocal axes of the conventional cell."], "caution": "The crystal's structure or ground state is in some doubt; see the notes after the results.", "structure": {"cell": {"a": 9.97, "b": 10.249, "c": 7.142}, "sites": [["Ca", "4a", 0, 0, 0], ["Ca", "4b", 0.25, 0.1949, 0.4477], ["Ge", "4b", 0.25, 0.2731, 0.9648], ["Se", "4b", 0.25, 0.0698, 0.8041], ["Se", "4b", 0.25, 0.4369, 0.7331], ["Se", "8c", 0.0573, 0.2752, 0.1547]], "relaxed_in": "r²SCAN+rVV10", "starting_structure": "a calculated one from the Alexandria database"}, "values": {"band_gap_eV": 2.51, "gap_type": "direct", "valence_top_at": "zone-boundary point k = (0, 1, 0)", "conduction_bottom_at": "zone-boundary point k = (0, 1, 0)", "least_direct_gap_eV": 2.51, "band_gap_with_spin_orbit_eV": 2.49}, "ground_state": {"method": "r²SCAN+rVV10", "program": "dft", "energy_above_hull_meV_per_atom": 36, "band_gap_eV": 1.94, "magnetic_order": "none"}, "notes_on_the_results": {"notes": ["The gap with spin–orbit coupling is HSE06's, less the 0.02 eV that the coupling takes from the gap in r²SCAN on this structure.", "The remaining notes are on the crystal's structure and ground state.", "Another structure of this formula, one built by analogy with a form of Ca₂SiSe₄, in space group Pnma, lies 17 meV per atom below the crystal."]}, "run_times": {"this_property": ["HSE06 single point (14 atoms, 32 k-points): 44 s on 16 vCPUs (Intel Xeon).", "r²SCAN single point, 2 runs (14 atoms): 15 s (32 k-points) and 33 s (108 k-points) on 4 vCPUs (Intel Xeon).", "r²SCAN single point with band energies (14 atoms, 32 k-points, bands at 54 k-points): 15 s on 16 vCPUs (Intel Xeon).", "r²SCAN single point with band energies (14 atoms, 32 k-points, bands at 4 k-points): 26 s on 4 vCPUs (Intel Xeon).", "r²SCAN+SOC single point with band energies (14 atoms, 32 k-points, with a search for the band edges over many further k-points): 2.3 min on 16 vCPUs (Intel Xeon).", "Together these used 58 vCPU-minutes.", "Of these, the runs added for a study of the band edges with spin–orbit coupling (methods run: r²SCAN, r²SCAN+SOC) used 46 vCPU-minutes.", "A calculation may also rest on runs that weren't added for it."]}}